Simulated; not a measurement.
{"formula": "(N2)(AsF5)", "space_group": "P1", "property": "relaxed structure and formation energy", "method": {"name": "r²SCAN+rVV10", "program": "dft", "known_error": "On crystals of molecules or chains in our tests, it missed measured formation enthalpies by 0.07 eV per atom and volumes by 3% on average; but in 131 F-rich crystals, r²SCAN+rVV10, mostly without a U, made every volume smaller than the measured one, by 6% on average. Its competing phases and elements may have used any of our builds. Put on one zero, their energies agreed within 0.13 meV per atom in nine of ten, but about one magnetic run in fifty ended in another state."}, "notes": ["The hull is built from a list of measured and predicted phases of these elements, in the same method. Most of those were relaxed by a learned potential and then loosely by DFT, which in a few left the potential's cell as it was.", "The cohesive energy is relative to free atoms, and not to free molecules.", "A label such as N1 counts that element's sites, in the structure's order.", "The formation energy is relative to grey As, N₂ molecules and F₂ molecules.", "Our list of phases has no other structure of this formula, so none was compared.", "In a crystal of molecules, the gap in r²SCAN+rVV10 was typically 35 to 45% narrower than by G₀W₀ in our tests."], "caution": "Some of these results are doubtful; see the notes after them.", "structure": {"cell": {"a": 4.715, "b": 5.672, "c": 5.028, "alpha": 88.59, "beta": 76.14, "gamma": 88.48}, "sites": [["As", "1a", 0, 0, 0], ["N", "1a", 0.5925, 0.5072, 0.5001], ["N", "1a", 0.7201, 0.4958, 0.6552], ["F", "1a", 0.1477, 0.2579, 1.0475], ["F", "1a", 0.2034, -0.0052, 0.6698], ["F", "1a", 0.1567, 0.744, 0.0714], ["F", "1a", 0.6926, 0.9938, 0.8847], ["F", "1a", 0.7892, 1.0074, 0.3271]], "relaxed_in": "r²SCAN+rVV10", "before_relaxation": {"source": "a calculated one from the Alexandria database", "space_group": "P1", "cell": {"a": 4.886, "b": 6.03, "c": 6.269, "alpha": 75.48, "beta": 67.16, "gamma": 70.71}, "sites": [["As", "1a", 0, 0, 0], ["N", "1a", 0.5772, 0.5284, 0.4405], ["N", "1a", 0.6605, 0.4564, 0.5925], ["F", "1a", 0.0567, 0.2734, 0.9773], ["F", "1a", 0.1807, 0.0061, 0.6993], ["F", "1a", 0.2442, 0.7239, 0.0408], ["F", "1a", 0.6596, 0.9979, 0.9807], ["F", "1a", 0.8385, 0.9931, 0.3018]]}}, "values": {"formation_energy_eV_per_atom": -1.683, "energy_above_hull_meV_per_atom": 14, "cohesive_energy_eV_per_atom": 3.82, "band_gap_eV": 6.37, "gap_is_direct": false, "least_direct_gap_eV": 6.46, "density_g_per_cm3": 2.52, "volume_Å3_per_atom": 16.31, "magnetic_order": "none", "dimensions_of_bonding": 0, "is_polar": true, "nearest_neighbours_Å": {"N–N": 1.09, "As–F": 1.68}, "neighbours": {"As": "5 F (2 at 1.68, 1 at 1.69 and 2 at 1.71 Å) [AsF₅ trigonal bipyramid]", "N1 and N2": "1 N at 1.09 Å", "F1, F2, F3, F4 and F5": "1 As at 1.68 to 1.71 Å"}, "lowest_mixture_of_other_formulas": [{"formula": "AsF5", "space_group": "P6_3/mmc", "share_of_atoms": 0.75, "formation_energy_eV_per_atom": -2.247, "structure_is_from": "the Materials Project"}, {"formula": "N2", "space_group": "P4_2/mnm", "share_of_atoms": 0.25, "formation_energy_eV_per_atom": -0.047, "structure_is_from": "the Materials Project"}], "energy_above_that_mixture_meV_per_atom": 14}, "notes_on_the_results": {"notes": ["DFT reaches this structure both by itself and after a learned potential has taken the relaxation's first steps. No distortion of lower symmetry was looked for, except any that an order of spins or orbitals brings, so the crystal may be unstable against one.", "The crystal's relaxation moved far from the starting structure.", "The strongest bonds, judged by their lengths, form separate AsF₅ and N₂ groups, and the shortest contact between those is F–F at 2.73 Å. That joins two of one kind of part, and not parts of different kinds.", "No moments survive from a start with parallel spins.", "The band gap is indirect, from a point near k = (0, 0.2, 0.5) to Γ. The least direct gap lies at Γ. Here k is in the reciprocal axes of the conventional cell."]}, "run_times": {"relaxation_and_ground_state": ["The learned potential PET-MAD, first guess at the structure, which DFT may not use (8 atoms): 18 s on 4 vCPUs (AMD EPYC).", "r²SCAN+rVV10 single point, 2 runs (8 atoms, spin-polarised): 25 s (60 k-points) and 26 s (72 k-points) on 4 vCPUs (Intel Xeon).", "r²SCAN+rVV10 relaxation, 4 runs (8 atoms): from 5 s (72 k-points, 2 steps) to 15 s (300 k-points, 2 steps) on 16 vCPUs (Intel Xeon), summing to 45 s.", "r²SCAN+rVV10 relaxation (8 atoms, 48 k-points, 2 steps): 8 s on 4 vCPUs (Intel Xeon).", "r²SCAN+rVV10 single point with band energies (8 atoms, 72 k-points, bands at 234 k-points): 8 s on 16 vCPUs (Intel Xeon).", "r²SCAN+rVV10 single point with band energies (8 atoms, 72 k-points, bands at 37 k-points): 12 s on 4 vCPUs (Intel Xeon).", "Together these used 20 vCPU-minutes."]}}